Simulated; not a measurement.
{"material": "amorphous Zr₇₇Y₂₃ oxide", "nominal_atomic_percent": {"O": 65.34, "Y": 7.97, "Zr": 26.69}, "how_its_cells_were_made": "The learned potential PET-MAD-S 1.6 cooled 6 melts of about 100 atoms (starting temperature 3700 to 4400 K) at 97 to 290 K/ps, with its pressure corrected to DFT's, to 45% of their starting temperature, and then to 300 K in a few ps. VASP, in r²SCAN+rVV10 without spin, then relaxed each glass's atoms and volume at 0 K. Springs kept the hot anions from pairing. So fast a quench leaves more disorder than a real glass has, and the composition may really crystallise or unmix.", "cells": 6, "density": {"method": "The volume that VASP's r²SCAN+rVV10 gave after the learned potential's quench.", "known_error": "It was 4% from the measured density (root mean square) in 45 oxide glasses and dense films.", "g_per_cm3": 5.35}, "thermal_conductivity": {"method": "Calculated by the harmonic theory of Allen and Feldman, in r²SCAN+rVV10 without spin, by our plane-wave PAW DFT code. That relaxed each cell's atoms again at its volume, to 0.003 eV/Å, and found its force constants by perturbation theory, at 500 eV and Γ. They were interpolated to 4×4×4 wavevectors, with the long-ranged forces of the Born charges. A mode's diffusivity sums its couplings to the others by the heat flux, and we gave that sum's delta function a Gaussian's standard deviation of 1.1 meV, which is four spacings of the lower half of the modes. The modes have Bose–Einstein statistics, and the structure is frozen at every temperature. Anharmonicity, the long free paths of sound waves, any electrons' heat and a film's interfaces are left out.", "known_error": "It usually reads low, and it failed its check on films. For about 55 bulk oxide glasses at room temperature, it gave a median 0.8 of the measured value, and 0.65 to 1.1 for eight in ten. About a quarter of those were measured as diffusivities, which we multiplied by our own heat capacities. For 19 oxide and nitride films the median was 0.8 too, but that range was 0.5 to 1.6, and it predicted the changes between one laboratory's films no better than assuming none. In–Zn and In–Ga–Zn oxides read 0.45 to 0.75, and no oxide of Hf or Zr could be checked. Other temperatures are nearly unchecked, and the cold values can be much lower still, as Si₃N₄'s was at 100 K.", "numerical_tests": "In tests on three to fourteen oxide cells each, other k-points, a higher cutoff or HSE06 moved the value at 300 K by under 2%. Twice the atoms moved Al₂O₃'s by 2%, and SiO₂'s by −1 ± 8%. VASP's force constants, with our own sum, agreed within 3% in two cells.", "cautions": ["Some of these results are doubtful; see the notes after them."], "at_300_k_w_per_m_k": 0.988, "its_standard_error_over_the_cells": 0.01, "by_cell_at_300_k_w_per_m_k": {"1": 0.928, "2": 1.01, "3": 0.968, "4": 0.981, "5": 1.02, "6": 1.02}, "thermal_diffusivity_at_300_k_mm2_per_s": 0.403, "by_temperature_w_per_m_k": {"100 K": 0.486, "150 K": 0.686, "200 K": 0.826, "250 K": 0.922, "300 K": 0.988, "400 K": 1.07, "500 K": 1.11, "600 K": 1.14}, "notes_on_the_results": {"cautions": ["In cell 5, the Bragg reflections are near or over our limit for a glass, so there may be some crystalline order.", "In cell 4, some interpolated modes away from Γ are imaginary, and are left out."]}}, "minimum_thermal_conductivity": {"method": "Cahill and Pohl's formula, for comparison, with the speeds of sound from Voigt's averages of VASP's r²SCAN+rVV10 elastic constants. For those a learned potential proposed how the ions follow a strain.", "known_error": "For about 75 oxides and nitrides, the value at 300 K was a median 1.0 times the measured one, and 0.7 to 1.6 for eight in ten. Such cells' Young's moduli average about a fifth under the measured ones, so the speeds are probably a tenth low.", "longitudinal_and_transverse_speeds_km_per_s": [5.84, 3.04], "at_300_k_w_per_m_k": 1.0, "at_high_temperature_w_per_m_k": 1.2}, "thermodynamics": {"method": "Our harmonic sums over the same r²SCAN+rVV10 modes of our DFT code, at constant volume.", "known_error": "They weren't checked against measurements. They leave out anharmonicity, expansion, the glass transition and the configurational entropy.", "heat_capacity_j_per_g_k": {"100 K": 0.18, "150 K": 0.282, "200 K": 0.36, "250 K": 0.417, "300 K": 0.458, "400 K": 0.508, "500 K": 0.536, "600 K": 0.553}, "vibrational_entropy_at_300_k_j_per_k_and_mole_of_atoms": 19.4, "zero_point_energy_mev_per_atom": 66.2}, "vibrations": {"method": "Our sums over the same harmonic r²SCAN+rVV10 modes and Allen–Feldman diffusivities of our DFT code, with the cells pooled. A participation ratio is 1 where all atoms share a mode's energy equally.", "known_error": "They weren't checked against measurements. In four cells of various glasses, VASP's wavenumbers agreed within about 5 cm⁻¹ (root mean square). So small a cell describes the lowest band poorly, and overstates a localised mode's participation ratio.", "columns": ["per cent of the modes", "their mean diffusivity in mm²/s", "per cent of the conductivity at 300 K", "their mean participation ratio at Γ", "per cent of the infrared intensity at Γ, by the Born charges of every cell"], "by_wavenumber_per_cm": {"0 to 50": [1.2, 1.224, 4.6, 0.17, 0.1], "50 to 100": [5.6, 0.664, 11.9, 0.28, 0.9], "100 to 150": [9.1, 0.513, 14.5, 0.31, 1.8], "150 to 200": [9.5, 0.484, 14.0, 0.36, 4.3], "200 to 250": [9.2, 0.424, 11.5, 0.41, 6.3], "250 to 300": [9.1, 0.365, 9.3, 0.44, 11.4], "300 to 350": [8.5, 0.309, 7.0, 0.43, 15.3], "350 to 400": [7.9, 0.31, 6.1, 0.4, 16.9], "400 to 450": [8.2, 0.323, 6.1, 0.39, 15.0], "450 to 500": [7.9, 0.303, 5.1, 0.36, 11.1], "500 to 550": [6.6, 0.285, 3.7, 0.32, 6.8], "550 to 600": [5.0, 0.279, 2.5, 0.3, 4.4], "600 to 650": [3.2, 0.23, 1.2, 0.28, 1.7], "650 to 700": [3.7, 0.241, 1.3, 0.25, 1.7], "700 to 750": [3.3, 0.236, 1.0, 0.22, 1.3], "750 to 800": [1.7, 0.15, 0.3, 0.1, 0.9], "800 to 850": [0.4, 0.123, 0.0, 0.06, 0.1]}}, "dielectric_response": {"method": "Perturbation theory in r²SCAN+rVV10 by our DFT code, on a shifted 2×2×2 mesh, with the ions' part from the harmonic modes at Γ. One soft mode can dominate that part in a cell, so these are medians over every cell.", "known_error": "These weren't themselves checked against measurements. In 356 oxide cells both constants were a median 2% above those of a method in VASP, whose static constant erred by about 25% against measured oxides. That one was 1.6 to 1.8 times too high for five of nine films with much La or Zr, and only 0.4 to 0.6 of the four highest measured constants, those of Nb₂O₅, SrTa₂O₆, LaLuO₃ and a bismuth borate.", "electronic_dielectric_constant": 4.49, "static_dielectric_constant": 22.5, "mean_born_charges_e": {"O": -2.54, "Y": 3.93, "Zr": 5.04}}, "notes_on_the_results": {"remarks": ["5 of the 6 melts showed Bragg peaks at first, and ended amorphous only when cooled again, faster."]}, "run_times": ["r²SCAN+rVV10 relaxation, perturbation theory with a field and Allen–Feldman sums in our DFT code, 6 runs (98 to 101 atoms): 541 to 696 s each on 16 vCPUs (AMD EPYC)."]}